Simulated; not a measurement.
{"formula": "Fr2KCmF6", "space_group": "I4/m", "property": "band gap", "method": {"name": "HSE06, without phonons or spin–orbit coupling, but for the values that name the coupling", "program": "dft", "known_error": "We have no test on such magnets, and in our tests on four magnetic dioxides of actinides HSE06 missed the measured gap by 0.3 eV on average."}, "notes": ["That is with the moments along c, and is only an estimate, since a magnet's band edges may be other states in the two methods.", "The remaining notes are on the crystal's structure and ground state.", "Nearly all the compounds of Cm and Fr from which the hull is built are copies of like elements' compounds, so a missing competing phase is likelier than usual.", "r²SCAN can choose the wrong magnetic order, or give one to a crystal that really has none."], "caution": "The crystal's structure or ground state is in some doubt; see the notes after the results.", "values": {"band_gap_eV": 5.65, "gap_type": "direct", "valence_top_at": "Γ", "conduction_bottom_at": "Γ", "least_direct_gap_eV": 5.65, "band_gap_with_spin_orbit_eV": 4.87}, "structure": {"cell": {"a": 6.806, "c": 9.736}, "sites": [["Fr", "4d", 0, 0.5, 0.25], ["K", "2a", 0, 0, 0], ["Cm", "2b", 0, 0, 0.5], ["F", "4e", 0, 0, 0.2664], ["F", "8h", 0.2318, 0.3013, 0]], "relaxed_in": "r²SCAN", "starting_structure": "a guess, made by putting other elements into another crystal's structure, with its cell estimated from like compounds, by learned potentials and a fit to DFT's volumes"}, "ground_state": {"method": "r²SCAN", "program": "dft", "energy_above_hull_meV_per_atom": 0, "band_gap_eV": 4.03, "band_gap_with_spin_orbit_eV": 3.25, "magnetic_order": "ferromagnetic", "kind_of_order_is_decided_in_this_method": false}, "notes_on_the_results": {"notes": ["Both edges belong to the majority spin.", "The gap with spin–orbit coupling is HSE06's, less the 0.78 eV that the coupling takes from the gap in r²SCAN on this structure.", "The remaining notes are on the crystal's structure and ground state.", "The crystal's relaxation began in space group P-1 with 10 atoms in the primitive cell, and ended within 0.03 Å of the higher symmetry of space group I4/m.", "The magnetic order is undecided, since the lowest states are too close to rank with confidence.", "The gap depends on the order: in r²SCAN and on the same k-points, another state, with opposed spins and no net moment, has a gap that is 0.06 eV wider."]}, "run_times": {"this_property": ["HSE06 single point with band energies (10 atoms, 3×3×3 k-mesh, bands at 7 k-points, spin-polarised): 5.2 min on 16 vCPUs (Intel Xeon)."]}}